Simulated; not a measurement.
{"formula": "AgZn2AlSe4", "space_group": "I-42m", "property": "point defect", "of": {"defect": "interstitial H"}, "method": {"name": "HSE06 supercell at one k-point, with the atoms held where r²SCAN left them after a search in PBEsol, and corrected for its size", "program": "VASP 6.6.1, with our DFT code for the band gap and the permittivities, and pydefect 0.10.1 for the correction", "known_error": "Hydrogen's levels were 0.09 eV from measured ones on average in eight semiconductors."}, "notes": ["Charges from +1 to −1 were calculated, in a supercell of 48 atoms whose images lie 10.8 Å apart. There, at one mean-value k-point, away from Γ, VASP relaxed eleven defect structures with PBEsol, and then, with r²SCAN, the best at each charge that the defect held. A relaxation stops, often at its first step in the second functional, once it is predicted to gain under 4 meV more in the first or 8 meV in the second, and that gain is counted. One that runs out of steps may have up to 50 meV left. The size correction (after Kumagai and Oba) uses a static permittivity of 9.0 to 9.3 by axis.", "Only its likeliest places were calculated, so a lower one may have been missed. Only the nearest neighbours are listed, so longer bonds may be left out.", "The remaining notes are on the crystal's structure and ground state.", "r²SCAN puts Cu's and Ag's filled d levels too high, so such a compound's gap is typically 0.6 to 1.1 eV too narrow, and can close."], "values": {"host_band_gap_eV": 2.21, "stable_charges": [1, -1], "transition_levels": [{"charges": "+1/-1", "above_valence_band_eV": 1.59, "below_conduction_band_eV": 0.62}]}, "structure": {"cell": {"a": 5.813, "c": 11.202}, "sites": [["Ag", "2a", 0, 0, 0], ["Zn", "4d", 0, 0.5, 0.25], ["Al", "2b", 0, 0, 0.5], ["Se", "8i", 0.2328, 0.2328, 0.3714]], "relaxed_in": "r²SCAN", "starting_structure": "a calculated one, made by putting other elements into a structure from the Materials Project or the Crystallography Open Database and relaxing it with the learned potential PET-OMat"}, "ground_state": {"method": "r²SCAN", "program": "our DFT code", "energy_above_hull_meV_per_atom": 10, "magnetic_order": "none"}, "notes_on_the_results": {"notes": ["VASP then ran HSE06 on three of the defect's structures and on the perfect cell, with the atoms held. Those are the states that were stable in r²SCAN or might become so, and the hybrid hasn't tested any other charge. The valence-band top is the perfect cell's highest level, moved by r²SCAN's step from its k-point to the true top, and the gap of 2.2 eV is HSE06's by our DFT code.", "As the Fermi level rises through the gap, the defect's charge goes from +1 to −1. (+1/−1) lies 1.59 eV above the valence-band top and 0.62 eV below the conduction-band bottom. It takes more than one electron at once (negative U), and there the charge 0 lies 0.52 eV higher.", "Counting from the valence-band top, the study from r²SCAN's energies, in the same gap, has (+1/−1) at 1.52 eV.", "At a charge of +1, it has 1 Se at 1.53 Å. At a charge of −1, it has 1 Al at 1.67 Å and 1 Zn at 2.01 Å."]}, "run_times": {"this_property": ["Our DFT code, r²SCAN single point (8 atoms, 75 k-points): 8 s on 4 vCPUs (Intel Xeon Platinum 8488C).", "Our DFT code, HSE06 single point with band energies (8 atoms, 75 k-points, bands at 3 k-points): 44 s on 16 vCPUs (Intel Xeon).", "Our DFT code, r²SCAN single point with band energies (8 atoms, 5×5×5 k-mesh, bands at 4 k-points): 10 s on 4 vCPUs (Intel Xeon).", "Our DFT code, r²SCAN DFPT Γ-point phonons, permittivity and Born charges with their ground state (8 atoms, 75 k-points, 7×7×7 k-mesh for the density and further k-points of its own for the field's response): 45 s on 16 vCPUs (AMD EPYC).", "pydefect, finite-size charge corrections, 13 runs: 2 to 3 s each on 4 vCPUs (AMD EPYC), summing to 27 s.", "Its runs, timed or not, include those on the perfect crystal, and the semilocal search for the defect's structures."]}}